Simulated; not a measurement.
{"formula": "Ca3Al2As4", "space_group": "C2/c", "property": "self-trapping of a carrier as a small polaron", "of": {"carrier": "electron"}, "method": {"name": "r²SCAN supercell at one k-point, searched from several distortions in PBEsol, with the carrier's self-interaction avoided by taking its energy from an orbital of the distorted, neutral cell and its forces from a run with a twentieth of it", "program": "VASP 6.6.1, with our DFT code for the permittivities", "known_error": "In 34 cases in oxides and halides, of which only three were free holes, it agreed with measurement on whether a carrier traps itself."}, "notes": ["A starting distortion around a single atom was calculated for Ca, and for no other element.", "Only a few of the crystal's bonds and sites were distorted, so a trap elsewhere isn't ruled out.", "The remaining notes are on the crystal's structure and ground state.", "The gap in r²SCAN is typically 20 to 30% too narrow, by our tests."], "caution": "Some of these results are doubtful; see the notes after them.", "structure": {"cell": {"a": 12.982, "b": 10.108, "c": 6.636, "beta": 90.79}, "sites": [["Ca", "4e", 0, 0.0988, 0.25], ["Ca", "8f", 0.1214, 0.372, 0.9758], ["Al", "8f", 0.2038, 0.1241, 0.5891], ["As", "8f", 0.1115, 0.3294, 0.4763], ["As", "8f", 0.1544, 0.088, 0.9381]], "relaxed_in": "r²SCAN", "starting_structure": "a calculated one from the Materials Project"}, "values": {"trapping_energy_eV": 0.0}, "ground_state": {"method": "r²SCAN", "program": "our DFT code", "energy_above_hull_meV_per_atom": 0, "magnetic_order": "none"}, "notes_on_the_results": {"notes": ["The supercell has 54 atoms, and its images lie 10.1 Å apart. In that cell, at one mean-value k-point, away from Γ, VASP relaxed three starting distortions with PBEsol, in which none bound the electron, and then the likeliest of them with r²SCAN. In r²SCAN, at that k-point, the undistorted cell's lowest empty orbital is 64% on Ca, 22% on As and 14% on Al, counting only what lies within spheres about the atoms, which would miss much of it if it is s-like.", "No self-trapped electron was found. From the likeliest starting structure it spread too far to count as localised in both functionals, even when the forces that it exerts on the atoms were artificially increased. So the trapping energy is given as 0. A large polaron, wider than the cell, isn't ruled out.", "Another form of this crystal is 4 meV per atom lower, so this one may be unstable to a distortion that this supercell can't hold."]}, "run_times": {"this_property": ["Our DFT code, r²SCAN single point (18 atoms, 24 k-points): 9 s on 4 vCPUs (AMD EPYC).", "Our DFT code, r²SCAN DFPT Γ-point phonons, permittivity and Born charges with their ground state (18 atoms, 54 k-points, further k-points of its own for the field's response): 3.0 min on 16 vCPUs (AMD EPYC)."]}}